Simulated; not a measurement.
{"formula": "K2ZrSi3O9·H2O", "space_group": "P2_12_12_1", "property": "elastic stiffness", "method": {"name": "r²SCAN, from the stresses under strains of about 1% with the atoms relaxed, at 0 K", "program": "dft", "known_error": "In our tests of r²SCAN on semiconductors and insulators without moments, the bulk modulus was typically 6% from the measured one (167 crystals), and the shear modulus 4%, mostly too high (57)."}, "notes": ["The constants are the independent ones, in Voigt's notation, with x along a and y in the plane of a and b.", "The first three moduli are a polycrystal's, as Hill's means of Reuss's and Voigt's bounds, and they give the sound speeds and the Debye temperature. The hydrostatic bulk modulus is a single crystal's, in the limit of zero pressure. The minimum conductivity is Cahill's estimate of what vibrations alone would carry in the same solid fully disordered, at high temperature, and isn't the crystal's.", "An elastically stable crystal can still have unstable vibrations.", "The remaining notes are on the crystal's structure and ground state.", "The gap in r²SCAN is typically 20 to 30% too narrow, by our tests."], "values": {"bulk_modulus_GPa": 47.3, "shear_modulus_GPa": 35.1, "young_modulus_GPa": 84.4, "poisson_ratio": 0.2, "elastically_stable": true, "elastic_constants_GPa": {"C11": 96.0, "C12": 16.3, "C13": 24.6, "C22": 80.0, "C23": 18.9, "C33": 144, "C44": 27.8, "C55": 27.1, "C66": 39.3}, "density_g_per_cm3": 2.8, "hydrostatic_bulk_modulus_GPa": 45.7, "bulk_modulus_bounds_GPa": [45.7, 48.9], "shear_modulus_bounds_GPa": [34.0, 36.2], "universal_anisotropy_index": 0.4, "bulk_over_shear_modulus": 1.35, "young_moduli_along_x_y_z_GPa": [89.6, 75.7, 135], "linear_compressibilities_along_x_y_z_per_TPa": [7.62, 9.92, 4.33], "longitudinal_sound_speed_km_per_s": 5.79, "transverse_sound_speed_km_per_s": 3.54, "mean_sound_speed_km_per_s": 3.91, "debye_temperature_K": 486, "minimum_lattice_thermal_conductivity_W_per_m_K": 1.3}, "measured": ["Measured: density 2.79 g/cm³ (umbite, single crystal)."], "structure": {"cell": {"a": 7.187, "b": 10.27, "c": 13.339}, "sites": [["K", "4a", 0.134, 0.2183, 0.3682], ["K", "4a", 0.2155, 0.072, 0.0778], ["Zr", "4a", 0.2387, 0.5507, 0.2922], ["H", "4a", 0.0394, 0.1545, 0.6193], ["H", "4a", 0.1709, 0.2683, 0.593], ["Si", "4a", -0.0006, 0.177, 0.8282], ["Si", "4a", 0.0875, 0.865, 0.3344], ["Si", "4a", 0.2275, 0.4693, 0.0498], ["O", "4a", 0.0066, 0.9463, 0.2409], ["O", "4a", 0.0131, 0.414, 0.0609], ["O", "4a", 0.0365, 0.3302, 0.8157], ["O", "4a", 0.0638, 0.7107, 0.3166], ["O", "4a", 0.097, 0.616, 0.7702], ["O", "4a", 0.1289, 0.1828, 0.5684], ["O", "4a", 0.1372, 0.656, 0.575], ["O", "4a", 0.1931, 0.0993, 0.8549], ["O", "4a", 0.226, 0.4824, 0.4387], ["O", "4a", 0.2459, 0.4196, 0.6347]], "relaxed_in": "r²SCAN", "starting_structure": "a calculated one from the Materials Project"}, "ground_state": {"method": "r²SCAN", "program": "dft", "energy_above_hull_meV_per_atom": 0, "magnetic_order": "none"}, "run_times": {"this_property": ["r²SCAN relaxation in a fixed cell for the elastic constants, 7 runs (72 atoms, 24 k-points): from 66 s (4 steps) to 3.2 min (7 steps) on 16 vCPUs (Intel Xeon), summing to 15 min."]}}